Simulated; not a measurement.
{"material": "amorphous Sn₀.₈Al₀.₂O₁.₉ on 4H-SiC", "family": "amorphous insulators on GaN and silicon carbide", "design": {"channel": "4H-SiC", "host": "Sn", "guest": "Al", "share": 0.2, "nitrogen": 0}, "what": "one cell of amorphous Sn₀.₈Al₀.₂O₁.₉", "formula": "Al8Sn32O76", "method": "Quenched from the melt with the learned potential PET-MAD, which also gave the vibrations, and relaxed with its cell in r²SCAN (our DFT code). The gap with vibrations is from one snapshot, so its difference from the gap at rest is noisy. A gap is at Γ. It passes over one filled level for every 20 anions, and up to as many empty ones that are spread over fewer than ten atoms. The optical permittivity is from r²SCAN in VASP.", "check_against_measurements": {"summary": "Barriers for holes were compared with 18 photoemission values from three groups, mostly of simple oxides on GaN. A change of insulator within one group's values was 0.63 eV off, against 1.03 eV for predicting no change, but among the metal oxides alone it was hardly better than predicting no change. Barriers for electrons failed the same check (1.6 eV off, no better than no change), and oxynitrides, the interface's own dipole and the other properties are unchecked.", "properties": {"barrier for holes": {"bar": "missed, with an error in a change of 0.63 eV, where 0.5 was allowed and predicting no change gives 1.03", "least_change_taken_as_resolved": "0.65 eV"}}, "failed": {"barrier for electrons": "an error in a change of 1.63 eV, against a bar of 0.50 and 1.60 for predicting no change"}}, "known_limit": "Against 12 measured cases on GaN and SiC, ten of this method's conduction edges were within about 0.8 eV, as often high as low. MgO's was about 3 eV too low, and that of an oxide of Al and Ti 1.5 eV too high. So a change in the barrier for electrons between insulators was no better than predicting none.", "caveats": ["By our own rule, a cell is partly crystallised if its cations' strongest Bragg peak is over half a perfect crystal's. Glassy ones have 0.15 to 0.4 of it, and some lie between.", "The hybrid's gaps of these glasses can miss those of real films by about 2 eV either way. Silica's is 9.9 eV against a measured 8.9 (Afanas'ev and Stesmans, 2000), and MgO's barriers on GaN are 2.3 eV for holes and 0.1 for electrons, against a measured 1.2 and 2.8 (Supardan and colleagues, 2019)."], "quench_ps": 13.8, "partly_crystallised": false, "density_g_cm3": 5.801, "optical_permittivity_zz": 3.994, "gap_ev": {"r2scan": 1.687, "hse06": 2.702, "dielectric_dependent_pbe0": 3.438, "dielectric_dependent_pbe0_with_vibrations": 3.143}, "cations": {"Al": {"anions_around": 4.75, "median_bond_angstrom": 1.824}, "Sn": {"anions_around": 5.719, "median_bond_angstrom": 2.074}}, "largest_force_left_ev_angstrom": 0.042, "structure_from_learned_potential": {"lattice_angstrom": [[11.49, 0.0, 0.0], [0.0, 11.49, 0.0], [0.0, 0.0, 11.49]], "sites_fractional": [["O", 0.2737, 0.4593, 0.8432], ["O", 0.49, 0.5408, 0.1572], ["O", 0.2122, 0.1717, 0.4705], ["O", 0.2691, 0.5964, 0.2516], ["Sn", 0.9175, 0.9898, 0.0538], ["O", 0.2791, 0.1346, 0.7092], ["O", 0.7681, 0.1697, 0.4136], ["Sn", 0.621, 0.9985, 0.9565], ["Sn", 0.2494, 0.406, 0.6845], ["Sn", 0.1764, 0.7096, 0.6509], ["O", 0.0275, 0.5992, 0.6193], ["Al", 0.717, 0.7118, 0.894], ["Sn", 0.2295, 0.7499, 0.3481], ["O", 0.907, 0.9473, 0.889], ["Sn", 0.9507, 0.6659, 0.7721], ["O", 0.2565, 0.2338, 0.9876], ["Sn", 0.3782, 0.6635, 0.1318], ["Sn", 0.43, 0.869, 0.5607], ["Sn", 0.4482, 0.1826, 0.6512], ["Sn", 0.6259, 0.5324, 0.0524], ["O", 0.8642, 0.1064, 0.1833], ["O", 0.6026, 0.0606, 0.3022], ["O", 0.1086, 0.5465, 0.0288], ["O", 0.8757, 0.6645, 0.9369], ["Sn", 0.4678, 0.5965, 0.548], ["Sn", 0.872, 0.0609, 0.7682], ["O", 0.0881, 0.493, 0.3914], ["O", 0.8006, 0.7661, 0.5372], ["O", 0.7023, 0.5315, 0.2196], ["O", 0.5579, 0.4812, 0.637], ["O", 0.8727, 0.5902, 0.3867], ["Al", 0.2114, 0.5783, 0.9155], ["O", 0.4612, 0.1621, 0.4735], ["O", 0.9595, 0.4876, 0.8211], ["O", 0.6612, 0.7089, 0.0427], ["O", 0.899, 0.416, 0.5673], ["Sn", 0.1239, 0.1542, 0.8942], ["Sn", 0.1444, 0.3241, 0.3913], ["O", 0.3635, 0.8039, 0.2282], ["O", 0.7502, 0.3495, 0.7893], ["O", 0.113, 0.2879, 0.7679], ["O", 0.215, 0.002, 0.9201], ["O", 0.6135, 0.8213, 0.2849], ["O", 0.0188, 0.8117, 0.6897], ["O", 0.4504, 0.4666, 0.4259], ["Sn", 0.6919, 0.8309, 0.6595], ["O", 0.9237, 0.2034, 0.6082], ["O", 0.3212, 0.6641, 0.9763], ["O", 0.6192, 0.5861, 0.8763], ["O", 0.6514, 0.8578, 0.8409], ["O", 0.8175, 0.7594, 0.2149], ["O", 0.7219, 0.1096, 0.8633], ["Sn", 0.1057, 0.537, 0.2123], ["Sn", 0.9644, 0.875, 0.5363], ["O", 0.3691, 0.9471, 0.4172], ["O", 0.294, 0.5718, 0.624], ["Sn", 0.9338, 0.5048, 0.9995], ["O", 0.1326, 0.155, 0.2516], ["O", 0.8223, 0.9622, 0.636], ["O", 0.9149, 0.2137, 0.8452], ["O", 0.0368, 0.1232, 0.0397], ["Al", 0.6866, 0.8212, 0.1462], ["Sn", 0.9807, 0.2407, 0.1793], ["O", 0.0728, 0.6955, 0.2706], ["Al", 0.4277, 0.3076, 0.4212], ["O", 0.0766, 0.0094, 0.5136], ["O", 0.7616, 0.3997, 0.4035], ["O", 0.1312, 0.6646, 0.8157], ["O", 0.4652, 0.0757, 0.9063], ["O", 0.7665, 0.4458, 0.0011], ["O", 0.3665, 0.3265, 0.5809], ["O", 0.7793, 0.7045, 0.7487], ["O", 0.1292, 0.3465, 0.5687], ["O", 0.7484, 0.9378, 0.0647], ["Sn", 0.278, 0.2211, 0.1706], ["Sn", 0.7524, 0.7292, 0.3756], ["Sn", 0.6067, 0.4684, 0.35], ["Sn", 0.1099, 0.1557, 0.6141], ["O", 0.9366, 0.5186, 0.175], ["O", 0.976, 0.2789, 0.3697], ["Al", 0.8334, 0.4701, 0.2788], ["Sn", 0.7776, 0.2707, 0.9525], ["O", 0.4367, 0.2616, 0.123], ["Al", 0.9714, 0.8084, 0.247], ["O", 0.4575, 0.9977, 0.684], ["Sn", 0.4385, 0.2489, 0.9549], ["O", 0.0556, 0.0632, 0.7516], ["O", 0.1466, 0.8942, 0.2993], ["O", 0.6235, 0.1732, 0.6324], ["Al", 0.8563, 0.2889, 0.4729], ["Sn", 0.6277, 0.093, 0.4797], ["O", 0.1271, 0.3589, 0.198], ["Sn", 0.2091, 0.0335, 0.3655], ["O", 0.5641, 0.3013, 0.3205], ["O", 0.3718, 0.7238, 0.4665], ["O", 0.5365, 0.9127, 0.0907], ["O", 0.819, 0.3247, 0.2076], ["O", 0.5307, 0.7439, 0.6385], ["O", 0.9476, 0.3267, 0.0211], ["O", 0.2945, 0.8432, 0.6854], ["Sn", 0.9323, 0.3454, 0.7241], ["O", 0.9096, 0.8658, 0.3762], ["O", 0.0075, 0.8683, 0.1168], ["O", 0.3073, 0.3134, 0.3244], ["Sn", 0.7041, 0.1954, 0.2394], ["Sn", 0.3255, 0.984, 0.7978], ["Al", 0.9713, 0.5341, 0.4925], ["O", 0.3372, 0.0628, 0.2346], ["O", 0.4642, 0.2946, 0.7876], ["O", 0.6166, 0.6234, 0.4339], ["Sn", 0.5966, 0.4335, 0.7918], ["O", 0.5563, 0.3859, 0.9589], ["O", 0.1339, 0.7682, 0.4945], ["O", 0.6044, 0.9241, 0.5251], ["O", 0.6657, 0.1876, 0.0642], ["Sn", 0.473, 0.9454, 0.2536]]}, "structure_after_r2scan": {"lattice_angstrom": [[11.093, 0.138, -0.024], [0.138, 11.625, -0.122], [-0.024, -0.122, 11.613]], "sites_fractional": [["O", 0.2824, 0.4571, 0.8397], ["O", 0.4895, 0.5389, 0.1636], ["O", 0.1979, 0.1773, 0.4712], ["O", 0.2757, 0.5967, 0.2555], ["Sn", 0.9209, 0.9884, 0.0564], ["O", 0.2832, 0.1259, 0.6955], ["O", 0.7685, 0.1775, 0.4099], ["Sn", 0.6187, 0.9972, 0.9597], ["Sn", 0.2544, 0.4113, 0.6803], ["Sn", 0.1782, 0.7104, 0.6545], ["O", 0.0291, 0.5985, 0.6236], ["Al", 0.7115, 0.7116, 0.8948], ["Sn", 0.2274, 0.7513, 0.3521], ["O", 0.9117, 0.9416, 0.8932], ["Sn", 0.9529, 0.6626, 0.7763], ["O", 0.25, 0.2411, 0.9882], ["Sn", 0.3776, 0.6675, 0.1359], ["Sn", 0.4295, 0.8694, 0.5581], ["Sn", 0.4574, 0.1764, 0.65], ["Sn", 0.6253, 0.5358, 0.0508], ["O", 0.8636, 0.1071, 0.1855], ["O", 0.6067, 0.058, 0.3], ["O", 0.1173, 0.5441, 0.0306], ["O", 0.875, 0.6602, 0.9387], ["Sn", 0.4739, 0.5976, 0.5471], ["Sn", 0.8708, 0.0516, 0.7755], ["O", 0.0957, 0.5008, 0.391], ["O", 0.8046, 0.759, 0.5398], ["O", 0.7057, 0.5356, 0.2143], ["O", 0.5604, 0.4851, 0.6427], ["O", 0.8753, 0.5873, 0.3862], ["Al", 0.2197, 0.5758, 0.9168], ["O", 0.4715, 0.1609, 0.473], ["O", 0.9632, 0.4838, 0.8204], ["O", 0.6541, 0.7103, 0.0436], ["O", 0.8873, 0.4239, 0.5685], ["Sn", 0.1159, 0.1617, 0.893], ["Sn", 0.145, 0.3321, 0.3978], ["O", 0.3561, 0.8074, 0.2296], ["O", 0.7452, 0.3467, 0.7908], ["O", 0.1159, 0.2826, 0.7574], ["O", 0.2161, 0.0122, 0.9159], ["O", 0.6088, 0.8213, 0.2825], ["O", 0.0177, 0.8094, 0.6949], ["O", 0.4485, 0.4648, 0.4307], ["Sn", 0.6934, 0.8295, 0.6614], ["O", 0.9274, 0.2131, 0.5968], ["O", 0.3358, 0.6563, 0.9778], ["O", 0.6152, 0.5861, 0.8782], ["O", 0.6492, 0.8574, 0.844], ["O", 0.8202, 0.7591, 0.2164], ["O", 0.7215, 0.1053, 0.8676], ["Sn", 0.1103, 0.5362, 0.2148], ["Sn", 0.9674, 0.8689, 0.5382], ["O", 0.361, 0.9485, 0.4204], ["O", 0.302, 0.5762, 0.6276], ["Sn", 0.9387, 0.5013, 0.9983], ["O", 0.1244, 0.1543, 0.2515], ["O", 0.8212, 0.9602, 0.6381], ["O", 0.9162, 0.2118, 0.8389], ["O", 0.0341, 0.1221, 0.0382], ["Al", 0.6871, 0.821, 0.1467], ["Sn", 0.979, 0.2428, 0.1764], ["O", 0.0732, 0.6965, 0.2692], ["Al", 0.4348, 0.3056, 0.4247], ["O", 0.0779, 0.0048, 0.5169], ["O", 0.7508, 0.4055, 0.3965], ["O", 0.1369, 0.6629, 0.8193], ["O", 0.4631, 0.0774, 0.9046], ["O", 0.7672, 0.4436, 0.9985], ["O", 0.3741, 0.3222, 0.5823], ["O", 0.7769, 0.7015, 0.7507], ["O", 0.127, 0.372, 0.5681], ["O", 0.7489, 0.935, 0.067], ["Sn", 0.2747, 0.2211, 0.1739], ["Sn", 0.7544, 0.7282, 0.3757], ["Sn", 0.5932, 0.4749, 0.3308], ["Sn", 0.1066, 0.1508, 0.6163], ["O", 0.9395, 0.5117, 0.1734], ["O", 0.9708, 0.3019, 0.3645], ["Al", 0.8354, 0.4674, 0.2795], ["Sn", 0.7791, 0.2696, 0.9516], ["O", 0.4385, 0.2481, 0.1223], ["Al", 0.9748, 0.8163, 0.2508], ["O", 0.4681, 0.991, 0.685], ["Sn", 0.4349, 0.2501, 0.9551], ["O", 0.0549, 0.0595, 0.7503], ["O", 0.1341, 0.8942, 0.3093], ["O", 0.6379, 0.1585, 0.6325], ["Al", 0.8492, 0.3001, 0.4693], ["Sn", 0.6404, 0.0839, 0.4767], ["O", 0.1333, 0.3575, 0.1972], ["Sn", 0.1996, 0.0362, 0.3669], ["O", 0.5594, 0.304, 0.3121], ["O", 0.3709, 0.7248, 0.4668], ["O", 0.5304, 0.9165, 0.0909], ["O", 0.8137, 0.3253, 0.2009], ["O", 0.5329, 0.745, 0.6367], ["O", 0.956, 0.3241, 0.0164], ["O", 0.2932, 0.8455, 0.6834], ["Sn", 0.927, 0.3464, 0.7191], ["O", 0.9009, 0.8669, 0.3807], ["O", 0.0122, 0.8668, 0.119], ["O", 0.3092, 0.3061, 0.3304], ["Sn", 0.6986, 0.1969, 0.2371], ["Sn", 0.3274, 0.986, 0.7937], ["Al", 0.9728, 0.5335, 0.4966], ["O", 0.3314, 0.0624, 0.2386], ["O", 0.4698, 0.2865, 0.7886], ["O", 0.6115, 0.6253, 0.4249], ["Sn", 0.5867, 0.4343, 0.7962], ["O", 0.5423, 0.3941, 0.9619], ["O", 0.1278, 0.7628, 0.4978], ["O", 0.6086, 0.9179, 0.5178], ["O", 0.664, 0.1909, 0.0604], ["Sn", 0.4709, 0.9467, 0.2541]]}, "run_times": ["r²SCAN and HSE06 on the channel's crystal in our DFT code (8 atoms): 8 s on 16 vCPUs (Intel Xeon).", "melt, quench and vibrations of the glass with PET-MAD, 6 runs (116 atoms): 1,803 to 2,078 s each on 4 vCPUs (AMD EPYC).", "r²SCAN relaxation of the glass in our DFT code, 6 runs (116 atoms): 131 to 1,586 s each on 16 vCPUs (AMD EPYC, Intel Xeon).", "levels of the glass in our DFT code, once with HSE06 and twice with dielectric-dependent PBE0, 6 runs (116 atoms): 427 to 1,094 s each on 16 vCPUs (AMD EPYC, Intel Xeon).", "melt and quench of the insulator on the channel with PET-MAD, 10 runs (296 atoms): 557 to 1,936 s each on 16 vCPUs (AMD EPYC, Intel Xeon).", "r²SCAN relaxation of the stack in our DFT code, 10 runs (392 atoms): 195 to 640 s each on 16 vCPUs (AMD EPYC, Intel Xeon)."]}